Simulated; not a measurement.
{"formula": "CuPSe", "space_group": "Pnma", "property": "Seebeck coefficient against doping and temperature", "of": {"carriers": "electrons"}, "method": {"name": "Boltzmann equation at a constant relaxation time, on r²SCAN's bands with spin–orbit coupling", "program": "The DFT code and BoltzTraP2 26.3.1", "known_error": "In our tests on six undoped semimetals at 300 K, it had the wrong sign in four, and missed the measured coefficients by 9 to 177 μV/K. In later tests with the DFT code on ScAs and WSi₂, whose bands overlap by over 1 eV, it had the right signs, and missed their small coefficients by up to 7 μV/K. Our only test on a doped crystal whose bands overlap by over 0.1 eV in r²SCAN was Cu₃SbSe₄, which is really a semiconductor, and there it missed measured coefficients by up to 340 μV/K. Our checks add no k-points between the lines that a note describes, so a value can occasionally be off by several times what they show, above all where many bands cross near an edge, as in a supercell."}, "notes": ["Each mass is that of one parabolic band with as many electrons and the same conductivity or Seebeck coefficient. Those are of the electrons alone, and count the undoped crystal's own among them.", "The values without an axis are for grains of all orientations side by side.", "While one sign of carrier conducts, the coefficient depends on how the relaxation time changes with energy, and not on its length. The second set of values has scattering in proportion to the density of states, which in doped crystals missed measurements by more, nearly always falling short, and sometimes had the wrong sign. Among undoped semimetals it had the measured sign in CoSi, NbP, NbAs, TaAs and ScAs, but on r²SCAN's bands not in Fe₂VAl.", "Doping only moves the Fermi level in the static crystal's bands, which is crude at 10²¹ per cm³. Phonon drag and polarons are left out, and whether the crystal can be so doped or so heated isn't calculated.", "The remaining notes are on the crystal's structure and ground state.", "r²SCAN puts Cu's and Ag's filled d levels too high, so such a compound's gap is typically 0.6 to 1.1 eV too narrow, and can close."], "caution": "Some of these results are doubtful; see the notes after them.", "structure": {"cell": {"a": 11.521, "b": 3.723, "c": 5.409}, "sites": [["Cu", "4c", 0.1551, 0.25, 0.1083], ["P", "4c", 0.0109, 0.25, 0.3727], ["Se", "4c", 0.336, 0.25, 0.3279]], "relaxed_in": "r²SCAN", "starting_structure": "a guess, made by putting other elements into another crystal's structure, and relaxing or resizing it with learned potentials"}, "values": {"net_doping_per_cm3": [1e+18, 1e+19, 1e+20, 1e+21], "seebeck_coefficient_microvolt_per_K": {"300 K": [-21, -21, -23, -23], "600 K": [-21, -21, -25, -41], "900 K": [-19, -20, -23, -46]}, "seebeck_coefficient_with_scattering_by_density_of_states_microvolt_per_K": {"300 K": [-14, -14, -14, -40], "600 K": [-38, -38, -42, -72], "900 K": [-64, -64, -68, -94]}, "seebeck_coefficient_by_axis_microvolt_per_K": {"a": {"300 K": [4, 4, 2, 35], "600 K": [46, 46, 45, 57], "900 K": [84, 84, 84, 89]}, "b": {"300 K": [-38, -38, -40, -39], "600 K": [-60, -60, -63, -65], "900 K": [-71, -72, -74, -77]}, "c": {"300 K": [11, 11, 11, 46], "600 K": [52, 52, 52, 66], "900 K": [86, 86, 87, 96]}}, "conductivity_over_relaxation_time_1e18_per_ohm_m_s": {"300 K": [46, 46, 47, 65], "600 K": [52, 52, 53, 68], "900 K": [59, 59, 60, 73]}, "conductivity_over_relaxation_time_by_axis_1e18_per_ohm_m_s": {"a": {"300 K": [26, 26, 26, 22], "600 K": [28, 28, 28, 21], "900 K": [31, 30, 29, 21]}, "b": {"300 K": [85, 85, 90, 160], "600 K": [99, 100, 100, 170], "900 K": [120, 120, 120, 180]}, "c": {"300 K": [26, 26, 26, 18], "600 K": [27, 27, 26, 18], "900 K": [29, 29, 28, 19]}}, "undoped_seebeck_coefficient_microvolt_per_K": {"300 K": -20, "600 K": -21, "900 K": -19}, "undoped_seebeck_coefficient_with_scattering_by_density_of_states_microvolt_per_K": {"300 K": -14, "600 K": -38, "900 K": -64}, "undoped_seebeck_coefficient_by_axis_microvolt_per_K": {"a": {"300 K": 4, "600 K": 46, "900 K": 84}, "b": {"300 K": -38, "600 K": -60, "900 K": -71}, "c": {"300 K": 11, "600 K": 52, "900 K": 86}}, "undoped_conductivity_over_relaxation_time_1e18_per_ohm_m_s": {"300 K": 46, "600 K": 52, "900 K": 59}, "undoped_conductivity_over_relaxation_time_by_axis_1e18_per_ohm_m_s": {"a": {"300 K": 26, "600 K": 28, "900 K": 31}, "b": {"300 K": 84, "600 K": 99, "900 K": 120}, "c": {"300 K": 26, "600 K": 27, "900 K": 29}}, "undoped_carriers_of_each_sign_per_cm3": {"300 K": 2.8e+20, "600 K": 4.1e+20, "900 K": 5.6e+20}, "fermi_level_above_the_conduction_band_bottom_eV": {"300 K": [0.11, 0.11, 0.12, 0.22], "600 K": [0.11, 0.11, 0.12, 0.22], "900 K": [0.12, 0.12, 0.13, 0.23]}, "conductivity_mass_in_electron_masses": {"300 K": [0.37, 0.37, 0.39, 0.52], "600 K": [0.45, 0.45, 0.46, 0.53], "900 K": [0.5, 0.5, 0.51, 0.55]}, "seebeck_mass_in_electron_masses": {"300 K": [1.6, 1.6, 1.6, 1.5], "600 K": [1.5, 1.5, 1.5, 1.4], "900 K": [1.4, 1.4, 1.4, 1.3]}, "highest_power_factor_over_relaxation_time_1e10_W_per_m_K2_s": {"300 K": null, "600 K": 11, "900 K": 16}, "doping_at_that_power_factor_per_cm3": {"300 K": null, "600 K": 1e+21, "900 K": 1e+21}, "seebeck_coefficient_at_that_power_factor_microvolt_per_K": {"300 K": null, "600 K": -41, "900 K": -46}, "overlap_of_these_bands_eV": 0.26}, "ground_state": {"method": "r²SCAN", "program": "dft", "energy_above_hull_meV_per_atom": 6, "magnetic_order": "none"}, "notes_on_the_results": {"notes": ["The undoped crystal's own electrons and holes change the coefficient by 10 μV/K or more up to 10²¹ per cm³ at 300 K, up to 10²¹ at 600 K and up to 10²¹ at 900 K, and the second set's often at heavier doping and lower temperature too. Those values hang on the overlap, and on giving electrons and holes the same relaxation time. r²SCAN can close a real gap.", "The bands have an overlap of 0.26 eV, against an overlap of 0.26 eV without spin–orbit coupling. A narrow gap or an overlap can change much with the method, and these results with it.", "Within 0.3 eV of their bottom, the conduction bands have minima at a point near k = (0, 0.01, 0.32) (2 valleys), at a point near k = (0, 0, 0.33) (2 valleys, 0.04 eV higher) and at a point near k = (0.19, 0, 0) (2 valleys, 0.07 eV higher). Here k is in the reciprocal axes of the conventional cell. Valleys with a barrier of under 15 meV between them count as one. Where two bands cross, the interpolation can make the crossing look like a valley.", "The sums count the calculated bands' states within 1.2 eV of the band edges, with BoltzTraP2's limit on the Fermi function's argument (fd._FD_XMAX) set to 60. For the second set, our script finds the mean squared velocity at each energy in bins of 0.005 meV, on up to eight randomly shifted k-meshes.", "BoltzTraP2 interpolated the bands from 1,499 k-points that symmetry leaves distinct, and misses further points near the edges by about 2 meV. The crystal's lattice planes lie up to 11.5 Å apart, so each k-point near a band edge was put on a line of 12 across the zone, at right angles to those planes. As a check, the sums were repeated with lines of half as many, and with a Fourier series that is smoother from one line to the next, and on a coarser mesh of the interpolated bands, each time with other random shifts. That changes the given tables of Seebeck coefficients and conductivities by 2% or less, with a coefficient's size taken as at least 86 μV/K and at most 500. Any that it changes by over 5%, or doesn't give, is null, as is an axis's coefficient wherever its conductivity is. So is any mass or power factor that rests on one, or itself changes by over 10%, or whose best doping isn't settled.", "If the real crystal has a gap, even HSE06 may leave it too narrow or closed, since the structure was relaxed without one, which can move the bonds that set it.", "The undoped values hang on the overlap, and the coefficient above all on the assumption that electrons and holes have the same relaxation time.", "The highest power factor is sought among the dopings of 10¹⁷ to 10²¹ per cm³ that give the coefficient the carriers' own sign, and leave the Fermi level within 0.5 eV of the overlap. At 600 and 900 K it is still rising at one of those limits. At 600 and 900 K its coefficient is under 100 μV/K in size, so the carriers' own conduction of heat would leave a poor thermoelectric."]}, "run_times": {"this_property": ["r²SCAN+SOC single point with band energies, 10 runs (12 atoms, 240 k-points): from 42 s (bands at 42 k-points) to 6.2 min (bands at 206 k-points) on 16 vCPUs, summing to 19 min.", "BoltzTraP2, band interpolation and Boltzmann transport, 4 runs (12 atoms, 11 bands): from 40 s to 85 s (both of those: 1,499 irreducible k-points) on 4 vCPUs (Intel Xeon), summing to 4.1 min.", "BoltzTraP2, band interpolation and search for valleys (12 atoms, 11 bands, 680 irreducible k-points): 17 s on 4 vCPUs (AMD EPYC).", "Together these used 5.4 vCPU-hours."]}}